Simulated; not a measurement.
{"material": "amorphous Y₀.₈Ti₀.₂O₁.₆ on InAlAs₂", "family": "amorphous insulators on silicon, germanium and other cubic channels", "design": {"channel": "InAlAs2", "host": "Y", "guest": "Ti", "share": 0.2, "nitrogen": 0}, "what": "band alignment of amorphous Y₀.₈Ti₀.₂O₁.₆ and InAlAs₂(001), as the mean of 10 stacks", "method": "A stack is periodic, with two abrupt interfaces on InAlAs₂(001), and has no native oxide, interlayer, hydrogen or fixed charge. Both of the channel's faces end in Al and In. The insulator has just enough extra anions to take the electrons of the faces' cut bonds. The channel is an unstrained, ordered cell of eight atoms, and not a random alloy. The insulator was melted and quenched between the faces by the learned potential PET-MAD, with every mass set to 25 u, under restraints that keep the channel whole, its back bonds free of anions, the anions apart and the film unpolarised. Then r²SCAN relaxed it for up to about eight steps at one k-point, with the channel's inner planes held, and lined up the two sides by the potentials at their atoms. The insulator's edges are medians over 6 cells of the glass alone, which PET-MAD quenched and r²SCAN relaxed. They are from PBE0 with 1/ε∞ of exact exchange, in one snapshot of PET-MAD's zero-point and 300 K vibrations. The channel's edges are HSE06's at r²SCAN's lattice, with the valence edge raised as spin–orbit coupling raises r²SCAN's. The code is our DFT code, but for the channel's lattice and spin–orbit shift and the glass's ε∞, which are VASP's. The optical permittivity is from r²SCAN in VASP.", "check_against_measurements": {"summary": "This method failed its check, against internal photoemission from one group on 12 channels and photoemission from seven groups on silicon. Between channels, a change in the insulator's conduction edge over the channel's valence edge was 0.68 eV off (root mean square), where 0.5 was allowed and predicting no change gives 0.70. A change of insulator was 0.69 eV off for electrons, against 0.64, and 0.87 for holes, against 0.92. Without silica, both were about twice as far off as predicting no change. Against internal photoemission, the conduction edges of insulators other than silica lay 0.5 eV too low on silicon, on average, and 0.5 eV too high on germanium. Barriers for holes were 0.7 eV too high on average, and Al₂O₃'s and HfO₂'s on silicon 0.9 to 2.3 eV too high. Nine of the alloy channels weren't compared, SiGe among them. The channel's gap, which the barrier for electrons subtracts, is unchecked, as are the density, the permittivity and the bonds.", "properties": {}}, "caveats": ["The potential feels no long-range field, and it sets where the ions near the interface end up, and so the interface's dipole. Melting eight pairs again in r²SCAN moved their mean barriers by up to 0.7 eV, and the standard errors leave that out.", "A stack has a gap if r²SCAN gives it over 0.3 eV at its one k-point. The others are averaged in, and the mean is unsound if they are the majority.", "By our own rule, a cell is partly crystallised if its cations' strongest Bragg peak is over half a perfect crystal's. Glassy ones have 0.15 to 0.4 of it, and some lie between.", "The hybrid's gaps of these glasses can miss those of real films by about 2 eV either way. Silica's is 9.9 eV against a measured 8.9 (Afanas'ev and Stesmans, 2000)."], "percent_of_stacks_with_a_gap": 100.0, "channel_gap_ev": 1.361, "values": {"electron_barrier_ev": 1.624, "hole_barrier_ev": 2.523, "insulator_gap_ev": 5.508, "density_g_cm3": 4.732, "optical_permittivity": 3.959}, "standard_errors_of_sampling": {"electron_barrier_ev": 0.051, "hole_barrier_ev": 0.044, "insulator_gap_ev": 0.055, "density_g_cm3": 0.027, "optical_permittivity": 0.035}, "standard_deviation_between_stacks_ev": 0.087, "with_the_glass_edges_from": {"r2scan": {"electron_barrier_ev": 0.966, "hole_barrier_ev": 1.558}, "hse06": {"electron_barrier_ev": 1.449, "hole_barrier_ev": 2.258}, "dielectric_dependent_pbe0_at_rest": {"electron_barrier_ev": 1.748, "hole_barrier_ev": 2.647}}, "partly_crystallised_but_counted_with_the_rest": {"stacks": "0 of 10", "cells_of_the_glass": "0 of 6"}, "definitions": "The barrier for holes is the channel's valence edge less the insulator's, and that for electrons is the insulator's conduction edge less the channel's. By our own rule, the glass's valence edge passes over one filled level for every 20 anions, which in oxides usually puts it 0.2 to 0.7 eV under the highest, and with nitrogen can put it further. Its conduction edge passes over up to as many empty levels that are spread over fewer than ten atoms.", "run_times": ["r²SCAN and HSE06 on the channel's crystal in our DFT code (8 atoms): 322 s on 16 vCPUs (Intel Xeon).", "melt, quench and vibrations of the glass with PET-MAD, 6 runs (104 atoms): 2,164 to 2,673 s each on 4 vCPUs (AMD EPYC).", "r²SCAN relaxation of the glass in our DFT code, 6 runs (104 atoms): 203 to 1,506 s each on 16 vCPUs (AMD EPYC, Intel Xeon).", "levels of the glass in our DFT code, once with HSE06 and twice with dielectric-dependent PBE0, 6 runs (104 atoms): 273 to 730 s each on 16 vCPUs (AMD EPYC, Intel Xeon).", "melt and quench of the insulator on the channel with PET-MAD, 10 runs (243 atoms): 545 to 1,285 s each on 16 vCPUs (AMD EPYC, Intel Xeon).", "r²SCAN relaxation of the stack in our DFT code, 10 runs (243 atoms): 254 to 771 s each on 16 vCPUs (AMD EPYC, Intel Xeon)."]}